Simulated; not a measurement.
{"formula": "Rb2TiSi3O9", "space_group": "P6_3/m", "property": "spin–orbit splittings at the band edges", "method": {"name": "r²SCAN with spin–orbit coupling", "program": "dft", "known_error": "In our tests on 11 semiconductors with no atom heavier than tellurium, r²SCAN's split-off energies were typically 5% under the measured ones (in Carrier and Wei, arXiv:cond-mat/0403409), while its gaps are usually too narrow, and its spin splittings have had only one test against measurement (Sakano et al., arXiv:1205.3005)."}, "notes": ["The bands, and so the gap, were made self-consistent with spin–orbit coupling, with no atom moved.", "The crystal has an inversion, which with time reversal keeps every level twofold, so no band's spins are split.", "The remaining notes are on the crystal's structure and ground state.", "In a wide-gap oxide of Ti, V, Nb, Ta, Mo or W, the gap in r²SCAN is typically 0 to 15% below the measured edge of absorption, by our tests."], "structure": {"cell": {"a": 6.905, "c": 9.99}, "sites": [["Rb", "4f", "1/3", "2/3", 0.0586], ["Ti", "2b", 0, 0, 0], ["Si", "6h", 0.3783, 0.1371, 0.25], ["O", "6h", 0.4962, 0.4117, 0.25], ["O", "12i", 0.0344, 0.788, 0.613]], "relaxed_in": "r²SCAN", "starting_structure": "a measured one from the Crystallography Open Database"}, "values": {"r²SCAN_gap_without_the_coupling_eV": 3.77, "r²SCAN_gap_with_the_coupling_eV": 3.77, "valence_top_at": "M", "conduction_bottom_at": "M", "valence_spin_splitting_meV": 0, "valence_spin_splitting_coefficient_α_eV_Å": 0, "conduction_spin_splitting_meV": 0, "conduction_spin_splitting_coefficient_α_eV_Å": 0}, "ground_state": {"method": "r²SCAN", "program": "dft", "energy_above_hull_meV_per_atom": 0, "magnetic_order": "none"}, "notes_on_the_results": {"notes": ["Without the coupling, neither edge is a threefold level that lies clear of the other bands, so no split-off energy is given."]}, "run_times": {"this_property": ["r²SCAN+SOC single point with band energies (30 atoms, 48 k-points, with a search for the band edges over many further k-points): 21 s on 16 vCPUs (AMD EPYC)."]}}